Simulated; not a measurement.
{"formula": "HgZn3Te4", "space_group": "Pmn2_1", "property": "point defect", "of": {"defect": "Zn on Hg's site"}, "method": {"name": "DD-RSH-CAM supercell at one k-point, with the atoms held where r²SCAN+rVV10 left them after a search in PBEsol, and corrected for its size", "program": "VASP 6.6.1, with our DFT code for the band gap and the permittivities, and pydefect 0.10.1 for the correction", "known_error": "This sort of defect wasn't checked systematically, but donors' levels deeper than 0.1 eV were 0.4 eV from measured ones on average, and anion vacancies' 0.2 eV."}, "notes": ["Charges from +2 to −2 were calculated, in a supercell of 48 atoms whose images lie 10.4 Å apart. There, at one mean-value k-point, away from Γ, VASP relaxed 15 defect structures with PBEsol, and then, with r²SCAN+rVV10, the best at each charge that the defect held. A relaxation stops, often at its first step in the second functional, once it is predicted to gain under 4 meV more in the first or 8 meV in the second, and that gain is counted. One that runs out of steps may have up to 50 meV left. The size correction (after Kumagai and Oba) uses a static permittivity of 11.6 to 12.3 by axis.", "An electron that might trap itself beside it wasn't sought. Only the nearest neighbours are listed, so longer bonds may be left out.", "The remaining notes are on the crystal's structure and ground state.", "Without spin–orbit coupling, a narrow gap in r²SCAN+rVV10 of a compound of Sb, Te, Hg or Tl can be too wide as well as too narrow.", "With spin–orbit coupling a gap in r²SCAN+rVV10 is usually too narrow, so it needn't be nearer the real one than the gap without."], "values": {"host_band_gap_eV": 2.04, "stable_charges": [0], "transition_levels": []}, "structure": {"cell": {"a": 8.719, "b": 7.549, "c": 7.193}, "sites": [["Hg", "2a", 0, 0.1658, 0], ["Zn", "2a", 0, 0.8273, 0.4953], ["Zn", "4b", 0.2496, 0.335, 0.4935], ["Te", "2a", 0, 0.1617, 0.3906], ["Te", "2a", 0, 0.8155, 0.8617], ["Te", "4b", 0.2388, 0.6594, 0.3604]], "relaxed_in": "r²SCAN+rVV10", "starting_structure": "a calculated one from the Alexandria database"}, "ground_state": {"method": "r²SCAN+rVV10", "program": "our DFT code", "energy_above_hull_meV_per_atom": 9, "magnetic_order": "none"}, "notes_on_the_results": {"notes": ["VASP then ran DD-RSH-CAM on one of the defect's structures and on the perfect cell, with the atoms held. Those are the states that were stable in r²SCAN or might become so, and the hybrid hasn't tested any other charge. The valence-band top is the perfect cell's highest level, moved by r²SCAN's step from its k-point to the true top, and the gap of 2.0 eV is DD-RSH-CAM's by our DFT code. These values leave out spin–orbit coupling, which narrows the ground state's gap by 0.25 eV. DD-RSH-CAM's share of exact exchange falls from 100% at short range to 12% at long range, which is the inverse of the crystal's electronic permittivity, and is half way between at 0.4 Å.", "The defect is neutral at every Fermi level, with no level found in the gap. No positive state was found to be stable in the gap. No negative state was found to be stable in the gap.", "Counting from the valence-band top, the study from r²SCAN+rVV10's energies, in HSE06's gap of 1.6 eV, has no level in the gap.", "At a charge of 0, it has 4 Te at 2.67 Å, where Hg had 4 Te at 2.82 Å."]}, "run_times": {"this_property": ["Our DFT code, r²SCAN DFPT permittivity and Born charges with their ground state (16 atoms, 48 k-points, 180-point k-mesh for the density and further k-points of its own for the field's response): 12 s on one H100 GPU.", "Our DFT code, RPA@r²SCAN dielectric matrix at one q-point with its ground state (16 atoms, 2 k-points, 1,975 empty bands, 150 eV screening cutoff): 93 s on 16 vCPUs (AMD EPYC).", "Our DFT code, DD-RSH-CAM single point (16 atoms, 36 k-points): 2.2 min on 32 vCPUs (Intel Xeon).", "Our DFT code, DD-RSH-CAM's screened stand-in single point with band energies (16 atoms, 36 k-points, bands at 2 k-points): 2.9 min on 32 vCPUs (Intel Xeon).", "Our DFT code, r²SCAN single point, 2 runs (16 atoms): 12 s (24 k-points) and 52 s (96 k-points) on 4 vCPUs.", "Our DFT code, r²SCAN single point with band energies (16 atoms, 24 k-points, bands at 54 k-points): 18 s on 16 vCPUs (AMD EPYC).", "Our DFT code, r²SCAN single point with band energies, 2 runs (16 atoms): 21 s (54 k-points, bands at 4 k-points) and 34 s (24 k-points, bands at 9 k-points) on 4 vCPUs.", "Our DFT code, HSE06 single point with band energies (16 atoms, 36 k-points, bands at 2 k-points): 2.8 min on 32 vCPUs (AMD EPYC).", "Our DFT code, r²SCAN DFPT Γ-point phonons, permittivity and Born charges with their ground state (16 atoms, 48 k-points, 180-point k-mesh for the density and further k-points of its own for the field's response): 13 min on 16 vCPUs (Intel Xeon).", "pydefect, finite-size charge corrections, 12 runs: 2 to 3 s each on 4 vCPUs (AMD EPYC), summing to 30 s.", "Its runs, timed or not, include those on the perfect crystal, and the semilocal search for the defect's structures."]}}